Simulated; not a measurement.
{"formula": "GdB6", "space_group": "Pm-3m", "property": "relaxed structure and ground state", "method": {"name": "r²SCANh", "program": "dft", "in_general": "The crystal is relaxed with density functional theory in a plane-wave PAW code, using r²SCANh, a hybrid of r²SCAN with a tenth of exact exchange, with spin. DFT starts from a learned potential's guess (PET-MAD or PET-OMat) where that lies near the starting structure, and from the starting structure too where the guess goes far. A few collinear magnetic orders are tried wherever a moment survives, and the relaxation keeps the starting symmetry unless such an order lowers it. All this is at 0 K, for perfectly ordered crystals, without zero-point energy, spin–orbit coupling, a Hubbard U or long-range dispersion forces. Here r²SCAN relaxes each crystal first and searches its magnetic orders. r²SCANh then relaxes it again on a coarser k-mesh, and its energy is corrected to the usual mesh by the change that r²SCAN shows between the two. That leaves an error of about 2 meV per atom in an insulator, and up to 20 in a metal. Where both functionals give a crystal no moments and a gap of over 0.15 eV, and r²SCAN shows that the coarser mesh displaces its structure, that is corrected in the same way."}, "notes": ["r²SCANh began from r²SCAN's result, and ran on a coarser k-mesh. Its energy is corrected to the usual mesh by the change that r²SCAN shows between the two, which in a metal leaves it uncertain by 5 to 20 meV per atom."], "structure": {"cell": {"a": 4.095}, "sites": [["Gd", "1a", 0, 0, 0], ["B", "6f", 0.1994, 0.5, 0.5]], "relaxed_in": "r²SCANh", "starting_structure": "a measured one from the Crystallography Open Database", "before_relaxation": {"space_group": "Pm-3m", "cell": {"a": 4.112}, "sites": [["Gd", "1a", 0, 0, 0], ["B", "6f", 0.207, 0.5, 0.5]]}}, "values": {"volume_Å3_per_atom": 9.81, "density_g_per_cm3": 5.37, "formation_energy_eV_per_atom": -0.485, "band_gap_eV": 0.0, "magnetic_order": "antiferromagnetic", "net_spin_moment_μB_per_formula_unit": 0.0, "largest_atomic_spin_moment_μB": 7.06}, "measured": ["Measured at an unlisted temperature: a = 4.112 Å (Comptes Rendus Hebdomadaires des Seances de l'Academie des Sciences 234, 2621, 1952; COD 1009053). The relaxed volume is 1.2% smaller. In the measured cell, the relaxed fractional coordinates put every atom within 0.04 Å of its measured place."], "notes_on_the_results": {"notes": ["Relaxed GdB₆: space group Pm-3m, 7 atoms in the primitive cell, 9.81 Å³ per atom, 5.37 g/cm³", "Neighbours: Gd has 24 B at 3.01 Å. B has 5 B (1 at 1.63 and 4 at 1.74 Å) and 4 Gd at 3.01 Å.", "Formation energy: −0.485 eV per atom, from ferromagnetic hcp Gd (space group P6_3/mmc) and α-rhombohedral B (space group R-3m).", "Magnetism: antiferromagnetic, with no net moment. Spins are opposed in 2/3 of the Gd–Gd pairs at 4.10 Å and in 2/3 at 5.79 Å. The spins form alternating (110) layers, 2.9 Å apart. The moments within atomic spheres, whose radii are about 0.4 of each atom's shortest bond and so grow with it, are Gd ±7.06 μB. r²SCAN searched the magnetic orders from four collinear starts, and its best with opposed spins was then relaxed in r²SCANh, as were parallel spins. In r²SCANh it lies 17.1 meV per Gd below them, give or take 140 on these k-meshes, which is too little to rank them. In r²SCAN itself, the best order with opposed spins lies 14.6 meV per Gd below parallel spins.", "r²SCAN had relaxed the crystal to 9.85 Å³ per atom.", "Band gap (r²SCANh): none, so it is a metal."]}, "run_times": {"this_calculation": ["r²SCAN single point, 10 runs (spin-polarised): from 3 s (7 atoms, 128 k-points) to 23 s (14 atoms, 216 k-points, light settings) on 4 vCPUs, summing to 2.0 min.", "r²SCAN single point, 2 runs (14 atoms, spin-polarised): 15 s (648 k-points) and 18 s (686 k-points) on 16 vCPUs (AMD EPYC).", "r²SCAN relaxation (7 atoms, 9×9×9 k-mesh, spin-polarised, 5 steps): 49 s on 4 vCPUs (AMD EPYC).", "r²SCANh single point, 4 runs (spin-polarised): from 26 s (7 atoms, 256 k-points) to 2.3 min (14 atoms, 128 k-points) on 16 vCPUs, summing to 4.7 min.", "PBEsol+U single point, 4 runs (spin-polarised): from 2 s (7 atoms, 32 k-points) to 5 s (14 atoms, 16 k-points) on 4 vCPUs (Intel Xeon), summing to 14 s.", "PBEsol+U search for the lowest filling of the orbitals, 2 runs (spin-polarised, light settings): 2 s (7 atoms, 32 k-points) and 4 s (14 atoms, 16 k-points) on 4 vCPUs (Intel Xeon).", "r²SCANh relaxation, 2 runs (spin-polarised, 4 steps): 71 s (7 atoms, 256 k-points) and 3.7 min (14 atoms, 128 k-points) on 16 vCPUs (AMD EPYC).", "Together these used 2.9 vCPU-hours."]}}